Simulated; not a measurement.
{"formula": "CuMg14MnO16", "space_group": "Pmmm", "property": "magnetic ground state among collinear orders", "method": {"name": "r²SCAN+U (U = 1.7 eV on Mn)", "program": "dft", "known_error": "On oxides and halides with a U in our tests, it told rightly whether a magnet has a net moment or is an antiferromagnet in 158 of 184, missed measured ordered moments by 0.3 μB on average, and gave an order to 10 of 11 that really have none. Its competing phases and elements may have used any of our builds. Put on one zero, their energies agreed within 0.13 meV per atom in nine of ten, but about one magnetic run in fifty ended in another state."}, "notes": ["The moments are spins alone, and a site's is that within a sphere whose radius is about 0.4 of its atom's shortest bond.", "A label such as O1 counts that element's sites, in the structure's order.", "The polarisation is averaged over about 0.1 eV.", "r²SCAN binds monovalent Cu in oxides too weakly against divalent Cu and the metal, by about 0.1 eV for each Cu atom in our test against measurement. So it makes Cu₂O unstable against CuO and Cu, though the real one is stable."], "caution": "Some of these results are doubtful; see the notes after them.", "structure": {"cell": {"a": 4.207, "b": 8.424, "c": 8.485}, "sites": [["Cu", "1a", 0, 0, 0], ["Mg", "1c", 0, 0, 0.5], ["Mg", "1g", 0, 0.5, 0.5], ["Mg", "2o", 0.5, 0.2455, 0], ["Mg", "2p", 0.5, 0.249, 0.5], ["Mg", "2s", 0.5, 0, 0.2491], ["Mg", "2t", 0.5, 0.5, 0.253], ["Mg", "4u", 0, 0.2474, 0.2509], ["Mn", "1e", 0, 0.5, 0], ["O", "1b", 0.5, 0, 0], ["O", "1d", 0.5, 0, 0.5], ["O", "1f", 0.5, 0.5, 0], ["O", "1h", 0.5, 0.5, 0.5], ["O", "2m", 0, 0.2542, 0], ["O", "2n", 0, 0.2504, 0.5], ["O", "2q", 0, 0, 0.2575], ["O", "2r", 0, 0.5, 0.2558], ["O", "4v", 0.5, 0.2503, 0.2487]], "relaxed_in": "r²SCAN+U (U = 1.7 eV on Mn)", "starting_structure": "a calculated one from the Materials Project"}, "values": {"magnetic_order": "ferrimagnetic", "kind_of_order_is_decided_in_this_method": false, "net_moment_μB_per_formula_unit": 4.0, "magnetisation_T": 0.16, "site_moments_μB": {"Cu": -0.47, "Mn": 3.95, "O1": -0.08, "O3": 0.04, "O8": 0.04}, "spin_polarisation_at_fermi_level_percent": 100, "whole_band_gap_of_the_insulating_spin_eV": 3.35, "list_of_orders": [{"order": "parallel spins on Mn with Cu opposed", "energy_meV_per_magnetic_atom": 0}, {"order": "spins opposed in none of the Mn–Mn pairs at 4.21 Å, none at 8.42 Å and all at 8.49 Å", "energy_meV_per_magnetic_atom": 0.1}, {"order": "spins opposed in all of the Mn–Mn pairs at 4.21 Å, none at 8.42 Å and all at 8.49 Å", "energy_meV_per_magnetic_atom": 44}, {"order": "spins opposed in none of the Mn–Mn pairs at 4.21 Å, all at 8.42 Å and none at 8.49 Å", "energy_meV_per_magnetic_atom": 45}]}, "ground_state": {"method": "r²SCAN+U", "program": "dft", "energy_above_hull_meV_per_atom": 32}, "notes_on_the_results": {"notes": ["By their coarse meshes of k-points, the list's energies can be several meV off.", "The magnetic order is undecided, since the lowest states are too close to rank with confidence. One of them has opposed spins and no net moment, and the values are for another. The pairs that O bridges at over 140° are Cu–O–Cu at 4.21 Å (180°), all parallel; Mn–O–Mn at 4.21 Å (180°), all parallel; and Cu–O–Mn at 4.21 Å (180°), all opposed.", "This is the lowest state found from 13 collinear starts. The list's distances and energies, per Mn, are from rougher runs with fewer k-points, on the structure relaxed from parallel spins. With the full k-points, and relaxed only where that promised a gain, the best other state whose large spins aren't parallel lies 0.1 meV per Mn higher. The list leaves out further states, from +46 up.", "The electrons with a U may settle in several states, and this is the lowest that a search found in this cell.", "The ground state's Fermi level lies about 1.1 eV below a gap of about 1.6 eV, with 1 hole between them for every 32 atoms. It is a half-metal, with its gap in the minority spin.", "The crystal comes out as a metal with its U, which suits insulators: a U favours moments, and an order of charges or orbitals that would open a gap can be missed."]}}